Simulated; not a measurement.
{"formula": "Pd4Pt4Ga", "space_group": "I4/mmm", "property": "electric field gradients and quadrupole couplings", "method": {"name": "r²SCAN", "program": "our DFT code", "known_error": "These runs use's own PAW data, which differ from the ground state's."}, "notes": ["The gradients are for atoms at rest. Vzz is the tensor's principal value of largest size. A coupling is the size of eQVzz/h, for the isotope's tabulated quadrupole moment Q (Stone, IAEA, INDC(NDS)-0833, 2021).", "Spin–orbit coupling is left out, which can move the gradients at and beside Pt. In our tests it moved some heavy elements' by next to nothing, and Bi's in Bi₂Se₃ by over half.", "We haven't compared a gradient at Pt with measurement, so the known error doesn't cover it."], "caution": "Some of these results are doubtful; see the notes after them.", "structure": {"cell": {"a": 8.298, "c": 3.892}, "sites": [["Pd", "8h", 0.3365, 0.3365, 0], ["Pt", "8i", 0.3311, 0, 0], ["Ga", "2a", 0, 0, 0]], "relaxed_in": "r²SCAN", "starting_structure": "a calculated one from the Alexandria database"}, "values": {"sites": {"Pd": {"Vzz_1e21_V_per_m2": 1.72, "asymmetry": 0.81, "isotope": "105Pd", "quadrupole_coupling_size_MHz": 27.4, "highest_NQR_line_MHz": 7.48}, "Pt": {"Vzz_1e21_V_per_m2": -1.07, "asymmetry": 0.99}, "Ga": {"Vzz_1e21_V_per_m2": 1.08, "asymmetry": 0.0, "isotope": "69Ga", "quadrupole_coupling_size_MHz": 4.49, "highest_NQR_line_MHz": 2.24}}}, "ground_state": {"method": "r²SCAN", "program": "our DFT code", "energy_above_hull_meV_per_atom": 2, "magnetic_order": "none"}, "notes_on_the_results": {"notes": ["At Pt, a coarser mesh of k-points changes the gradient by 15%.", "By Löwdin's projections in our DFT code, Pt's d orbitals hold 8.98 electrons, and dxy + dx²−y² − (dxz + dyz)/2 − dz² is +0.04, with z along the axis of Vzz. These counts move charge from anions to cations, so they compare only between sites with like neighbours, and to about 0.03 electron. A positive imbalance makes Vzz more positive, but uneven p orbitals, which aren't counted, often outweigh it.", "The gradient at Pd and Pt is what is left of large parts that cancel. In our repeats of gradients over 0.3 × 10²¹ V/m² that passed our other checks, our DFT code's and VASP's sizes differed by over a quarter at 3 of 36 sites of Pd.", "At Pd and Ga, a coarser mesh of k-points may change the gradient by up to a quarter, or by 0.04 × 10²¹ V/m² where it is small.", "Where the asymmetry is near 1, Vzz's sign and axis say little."]}, "run_times": {"this_property": ["Our DFT code, r²SCAN single point with electric field gradients (9 atoms, 3,000 k-points): 2.0 min on 4 vCPUs (Intel Xeon).", "Our DFT code, r²SCAN single point with electric field gradients on a coarser k-mesh as a check (9 atoms, 1,440 k-points): 48 s on 4 vCPUs (Intel Xeon).", "Our DFT code, r²SCAN single point (9 atoms, 648 k-points): 27 s on 4 vCPUs (AMD EPYC).", "Together these used 13 vCPU-minutes."]}}